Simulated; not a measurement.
{"reaction": "GaCl2(NH2) → GaCl(NH2) + Cl", "what": "Loss of Cl from amidodichlorogallium as a radical, in the gas", "ligands": {"NH2": "amido"}, "about": "Each species is calculated as one uncharged molecule in vacuum, in its lowest form found, whatever its form in a real solid, liquid or vapour. Molecules are chosen to fill series, and some have never been made.", "series": ["Loss of Cl from MCl2(NH2) as a radical, in the gas", "Loss of X from Ga(NH2)X2 as a radical, in the gas", "Loss of Cl from GaCl2Z as a radical, in the gas", "Loss of Cl from GaClₙ(NH2)₃₋ₙ as a radical, in the gas"], "method": {"program": "The DFT code, in Gaussian basis sets, with all electrons and scalar relativity (X2C).", "structures": "Shapes, conformers and spins were searched with the learned potential OrbMol-v2. The lowest few of each spin were then relaxed in PBE0-D3(BJ), which also gave the harmonic vibrations. That used x2c-TZVPPall on C and H, and the energies' basis on other atoms.", "energies": "Single points on those structures, each with a search for lower electronic states, in x2c-TZVPPall (quadruple zeta from K on) with added diffuse functions, and with no counterpoise correction. Open shells are unrestricted, and so is a singlet where that lowers it. Each species has the spin that is lowest in ωB97M-V, which is the main method. ωB97M(2) is a double hybrid.", "CCSD(T)": "On restricted Hartree–Fock orbitals, in x2c-TZVPPall, plus MP2's change on going to x2c-QZVPPall with added diffuse functions. Hf to Hg instead have cc-pwCVTZ-PP and cc-pwCVQZ-PP, with core potentials. The valence is correlated, with any shells just under it, and the rest is frozen. It isn't extrapolated to a complete basis.", "thermal_terms": "An ideal gas at 1 bar, of rigid rotors with PBE0-D3(BJ)'s unscaled harmonic vibrations. The entropy of modes under about 100 cm⁻¹ is damped by Grimme's formula. Only one conformer counts, so entropies and free energies of floppy molecules are rough. All the methods share these terms, and the spin–orbit shift.", "charges_and_bond_orders": "Intrinsic charges and spin populations come from the DFT code's own form of intrinsic atomic orbitals, and bond orders are Wiberg–Mayer indices in similar orbitals.", "spin_orbit_coupling": "Only degenerate radicals' first-order lowering is counted, from their PBE0 orbitals, or for a free atom from the DFT code's built-in PBE atom."}, "check_against_measurements": "This reaction counts as unchecked, as the check had too few cases like it. On 36 measured main-group bond enthalpies (nearly all to H, halogens or alkyls, and none of them to Ga or In), ωB97M-V is off by a mean of 10 kJ/mol (3.1%), and passes the marks that were set beforehand.", "check_of_the_search": "Of 139 random reactions that were searched again, with 2.5 times the effort and other random starts, 0 of 263 species and 2 of 32 saddles came out over 4 kJ/mol lower. The largest fall in a barrier was 41 kJ/mol (13%). The reaction enthalpies moved by a mean of 0.1 kJ/mol (0.04%). That leaves out 1 whose repeat hadn't ended.", "products_less_reactants": {"enthalpy_at_298_K_kJ_per_mol": {"ωB97M-V": 422.9, "PBE0-D3(BJ)": 417.4, "r²SCAN-D4": 417.0, "ωB97M(2)": 424.2, "CCSD(T)": 423.3}, "agreement": "The 5 values agree on its sign. They span 7 kJ/mol, or 2% of ωB97M-V's.", "its_parts_kJ_per_mol": {"ωB97M-V electronic energy": 430.1, "spin–orbit shift": -3.7, "PBE0-D3(BJ) zero-point energy": -5.5, "heating to 298 K": 2.0}, "PBE0-D3(BJ)_entropy_at_298_K_J_per_mol_K": 141, "ωB97M-V_Gibbs_energy_at_1_bar_kJ_per_mol": {"298 K": 381, "500 K": 352, "700 K": 323}, "D3(BJ)_dispersion's_part_of_PBE0's_value_kJ_per_mol": 4.3}, "the_broken_bond_in_PBE0-D3(BJ)": {"ligand": "Cl", "distances_Å": {"Ga–Cl": 2.115}, "bond_order": 0.97, "relaxed_force_constant_N_per_m": 256, "ligand's_intrinsic_charge_e": -0.31, "ligand's_Bader_charge_e": -0.58, "electronic_energy_to_part_the_unrelaxed_fragments_kJ_per_mol": 428, "their_relaxation_afterwards_kJ_per_mol": {"the rest": -4, "the ligand": 0}}, "ceilings_on_the_rate": {"method": "A rough ceiling, as no path was searched: the equilibrium constant, times the rate at which the two products would rejoin if every collision of hard spheres 5 Å across did so, and at most kT/h. A barrier to rejoining, a change of spin or the need to line up makes the real rate lower, perhaps by powers of ten. It's the forward rate alone, in the high-pressure limit, so a small molecule at a reactor's pressure can be far slower, and a surface far faster. The rates aren't checked against measurements, and an error of 10 kJ/mol changes one 8-fold at 300 °C. The methods share their entropies, whose error can be tenfold too, and isn't in the spread.", "200 °C": {"log10_of_the_rate_per_s": {"ωB97M-V": -29.4, "PBE0-D3(BJ)": -28.8, "r²SCAN-D4": -28.8, "ωB97M(2)": -29.6, "CCSD(T)": -29.5}, "spread_across_methods_in_powers_of_ten": 0.8, "in_ωB97M-V": {"set_by": "the products' parting", "ΔH_kJ_per_mol": 423, "log10_of_the_prefactor_of_exp(−ΔH/RT)_per_s": 17.3}}, "300 °C": {"log10_of_the_rate_per_s": {"ωB97M-V": -21.3, "PBE0-D3(BJ)": -20.8, "r²SCAN-D4": -20.7, "ωB97M(2)": -21.4, "CCSD(T)": -21.3}, "spread_across_methods_in_powers_of_ten": 0.7, "in_ωB97M-V": {"set_by": "the products' parting", "ΔH_kJ_per_mol": 423, "log10_of_the_prefactor_of_exp(−ΔH/RT)_per_s": 17.3}}, "400 °C": {"log10_of_the_rate_per_s": {"ωB97M-V": -15.6, "PBE0-D3(BJ)": -15.2, "r²SCAN-D4": -15.1, "ωB97M(2)": -15.7, "CCSD(T)": -15.6}, "spread_across_methods_in_powers_of_ten": 0.6, "in_ωB97M-V": {"set_by": "the products' parting", "ΔH_kJ_per_mol": 423, "log10_of_the_prefactor_of_exp(−ΔH/RT)_per_s": 17.2}}}, "species": [{"species": "GaCl2(NH2)", "name": "amidodichlorogallium", "formula": "H2Cl2GaN", "spin": "singlet", "starts_relaxed": {"by the learned potential": 24, "by DFT, until clearly higher": 3}, "in_PBE0-D3(BJ)": {"bonds_to_the_centre": [{"ligand": "Cl", "count": 2, "distances_Å": {"Ga–Cl": 2.115}, "bond_order": 0.97, "relaxed_force_constant_N_per_m": 256, "ligand's_intrinsic_charge_e": -0.31}, {"ligand": "NH2", "count": 1, "distances_Å": {"Ga–N": 1.783}, "bond_order": 1.02, "relaxed_force_constant_N_per_m": 329, "ligand's_intrinsic_charge_e": -0.29}], "angles_degrees": {"Cl–Ga–Cl": [119], "Cl–Ga–N": [121]}, "centre's_charge_e": {"intrinsic": 0.92, "Bader": 1.65}, "dipole_moment_D": 2.56, "highest_filled_level_eV": -8.18, "orbital_gap_eV": 6.85, "zero_point_energy_kJ_per_mol": 73.5, "entropy_at_298_K_J_per_mol_K": 339, "strongest_harmonic_infrared_bands_[cm⁻¹,km/mol]": [[139, 64], [209, 88], [450, 88], [746, 70], [779, 55]], "atoms_Å": "Ga 0.000 0.000 0.000; Cl 0.294 -1.848 -0.985; Cl 1.507 1.477 -0.138; N -1.521 0.334 0.868; H -1.628 1.140 1.458; H -2.186 -0.393 1.068"}}, {"species": "GaCl(NH2)", "name": "amidochlorogallium", "formula": "H2ClGaN", "spin": "doublet", "⟨S²⟩_in_ωB97M-V": 0.753, "starts_relaxed": {"by the learned potential": 24, "by DFT, until clearly higher": 3}, "in_PBE0-D3(BJ)": {"bonds_to_the_centre": [{"ligand": "Cl", "count": 1, "distances_Å": {"Ga–Cl": 2.166}, "bond_order": 1.01, "relaxed_force_constant_N_per_m": 203, "ligand's_intrinsic_charge_e": -0.33}, {"ligand": "NH2", "count": 1, "distances_Å": {"Ga–N": 1.829}, "bond_order": 1.07, "relaxed_force_constant_N_per_m": 240, "ligand's_intrinsic_charge_e": -0.3}], "angles_degrees": {"Cl–Ga–N": [116]}, "centre's_charge_e": {"intrinsic": 0.63, "Bader": 1.08}, "centre's_intrinsic_spin_population": 0.74, "dipole_moment_D": 2.65, "highest_filled_level_eV": -6.5, "orbital_gap_eV": 3.14, "zero_point_energy_kJ_per_mol": 68.0, "entropy_at_298_K_J_per_mol_K": 315, "strongest_harmonic_infrared_bands_[cm⁻¹,km/mol]": [[276, 30], [359, 71], [388, 96], [663, 50], [3680, 29]], "atoms_Å": "Ga 0.000 0.000 0.000; Cl -0.867 -1.194 -1.585; N -1.197 0.859 1.084; H -2.106 0.430 1.190; H -0.876 1.236 1.963"}}, {"species": "Cl", "name": "chlorine atom", "formula": "Cl", "smiles": "[Cl]", "spin": "doublet", "⟨S²⟩_in_ωB97M-V": 0.752}], "run_times": ["search over shapes, conformers and spins, with the learned potential OrbMol-v2, 2 runs (5 to 6 atoms): 17 to 28 s each on 4 vCPUs (AMD EPYC).", "PBE0-D3(BJ) relaxations and vibrations, in the DFT code, 3 runs (1 to 6 atoms): 5 to 181 s each on 4 vCPUs (AMD EPYC, Intel Xeon).", "single points in four functionals, with PBE0's charges and bond orders, in the DFT code, 3 runs (1 to 6 atoms): 7 to 52 s each on 4 vCPUs (AMD EPYC, Intel Xeon).", "CCSD(T) in a triple-zeta basis, and MP2 in a quadruple-zeta one, in the DFT code, 2 runs (5 to 6 atoms): 21 to 30 s each on 8 vCPUs (AMD EPYC, Intel Xeon).", "CCSD(T) in a triple-zeta basis, and MP2 in a quadruple-zeta one, in the DFT code (1 atoms): 4 s on 4 vCPUs (AMD EPYC).", "PBE0-D3(BJ) single points of the two unrelaxed fragments, in the DFT code (5 atoms): 6 s on 4 vCPUs (AMD EPYC)."]}